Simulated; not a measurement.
{"formula": "CaMg2Bi2", "space_group": "P-3m1", "property": "the gap in a hybrid whose exact exchange follows the crystal's screening at every distance", "method": {"name": "a range-separated dielectric-dependent hybrid, starting from the crystal as relaxed in r²SCAN+rVV10", "program": "dft", "run_in": "DD-RSH-CAM", "by_quantity": ["band gap: DD-RSH-CAM; without spin–orbit coupling, which may invert its bands"], "in_general": "DD-RSH-CAM (Chen et al., 2018, Phys. Rev. Materials 2, 073803) has full exact exchange at short range, and at long range a share 1/ε∞, by r²SCAN. Elements beyond Ni bring spin–orbit coupling, except beside some lanthanides. Zero-point motion is omitted. On 37 semiconductors without O or Cu, at measured cells, its mean error was 0.16 eV, and plain HSE06's 0.22. Many oxides' gaps are 0.5 to 1 eV too wide. The DFT code gives the permittivity, the screening and the levels. Our own scripts fit the range, and find the band edges, taking levels between the k-mesh's points from a like hybrid of shorter range."}, "caution": "Some of these results are doubtful; see the notes after them.", "structure": {"cell": {"a": 4.735, "c": 7.652}, "sites": [["Ca", "1a", 0, 0, 0], ["Mg", "2d", "1/3", "2/3", 0.3715], ["Bi", "2d", "1/3", "2/3", 0.7591]], "relaxed_in": "r²SCAN+rVV10", "starting_structure": "a measured one from the Crystallography Open Database"}, "values": {"band_gap_by_DD-RSH-CAM_in_eV": null, "excess_of_the_least_direct_gap_over_the_band_gap_by_DD-RSH-CAM_in_eV": null, "electronic_permittivity_by_r²SCAN": 10.77, "inverse_range_of_the_screening_in_Å⁻¹": 1.11}, "notes_on_the_results": {"notes": ["The DFT code calculated the crystal as relaxed in r²SCAN+rVV10, with no atom moved, and made its orbitals self-consistent in the dielectric-dependent hybrid DD-RSH-CAM. Here its share of exact exchange falls from 100% at short range to 9.3% at long range, and the rest is PBE's. The share is half way down when two electrons are 0.43 Å apart.", "The share at long range is the inverse of the electronic permittivity, which by perturbation theory in r²SCAN is 10.8, the mean of the principal values 10.6, 10.6 and 11.1.", "The inverse range, μ = 1.11 Å⁻¹, is fitted to the screening, as calculated at 614 wavevectors in the random-phase approximation on r²SCAN's bands.", "Band gap in DD-RSH-CAM, without spin–orbit coupling: 1.20 eV, indirect, from Γ to M. The least direct gap is 1.23 eV, at Γ.", "The gap with the coupling isn't given. With the coupling, r²SCAN's gap is 0.50 eV, but it may be one between inverted bands, which this hybrid would misjudge. In an ordinary gap the coupling makes about the same change in r²SCAN and in the hybrid, and that couldn't be shown here."], "on_the_method": {"caveats": ["The gap with the coupling isn't given. With the coupling, r²SCAN's gap is 0.50 eV, but it may be one between inverted bands, which this hybrid would misjudge."]}}, "run_times": {"this_calculation": ["r²SCAN DFPT permittivity and Born charges with their ground state (5 atoms, 196 k-points, 196-point k-mesh for the density and further k-points of its own for the field's response): 2.6 min on 16 vCPUs (Intel Xeon).", "RPA@r²SCAN dielectric matrix at one q-point with its ground state (5 atoms, 4 k-points, 1,334 empty bands, 150 eV screening cutoff): 9 s on 16 vCPUs (Intel Xeon).", "DD-RSH-CAM single point (5 atoms, 144 k-points): 50 s on 16 vCPUs (Intel Xeon).", "r²SCAN+SOC single point with band energies (5 atoms, 75 k-points, with a search for the band edges over many further k-points): 5 s on 16 vCPUs (AMD EPYC).", "Together these used 58 vCPU-minutes."]}}